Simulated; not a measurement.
{"formula": "Fe3Sb(PO4)6", "space_group": "R3", "property": "magnetic ground state among collinear orders", "method": {"name": "r²SCAN+U (U = 2.5 eV on Fe)", "program": "dft", "known_error": "On oxides and halides with a U in our tests, it told rightly whether a magnet has a net moment or is an antiferromagnet in 158 of 184, missed measured ordered moments by 0.3 μB on average, and gave an order to 10 of 11 that really have none. Its competing phases and elements may have used one too. Put on one zero, their energies agreed within 0.13 meV per atom in nine of ten, but about one magnetic run in fifty ended in another state."}, "notes": ["The moments are spins alone, and a site's is that within a sphere whose radius is about 0.4 of its atom's shortest bond.", "A label such as Fe1 counts that element's sites, in the structure's order.", "The values with spin–orbit coupling rest on a further run, with no atom moved and the spins started along c. All the others leave it out."], "caution": "Some of these results are doubtful; see the notes after them.", "values": {"magnetic_order": "ferrimagnetic", "kind_of_order_is_decided_in_this_method": true, "net_moment_μB_per_formula_unit": 9.0, "magnetisation_T": 0.23, "site_moments_μB": {"Fe1": 4.07, "Fe2": 4.06, "Fe3": -3.85, "O1": 0.25, "O3": 0.27, "O4": 0.11, "O5": 0.16, "O7": 0.04, "O8": 0.28}, "spin_polarisation_at_fermi_level_percent": -100, "whole_band_gap_of_the_insulating_spin_eV": 2.78, "with_spin_orbit": {"sizes_of_spin_moments_μB": {"Fe": {"from": 3.84, "to": 4.07}, "O": {"from": 0.01, "to": 0.28}}, "net_spin_moment_μB_per_formula_unit": 9.0}, "without_it_on_the_same_k_points": {"sizes_of_spin_moments_μB": {"Fe": {"from": 3.85, "to": 4.07}, "O": {"from": 0.01, "to": 0.28}}, "net_spin_moment_μB_per_formula_unit": 9.0}, "list_of_orders": [{"order": "the ground state's order (spins opposed in none of the Fe1–Fe2 pairs at 4.81 Å, all of the Fe2–Fe3 pairs at 4.94 Å and none of the Fe1–Fe2 pairs at 5.48 Å)", "energy_meV_per_magnetic_atom": -63}, {"order": "spins opposed in none of the Fe1–Fe2 pairs at 4.81 Å, none of the Fe2–Fe3 pairs at 4.94 Å and all of the Fe1–Fe2 pairs at 5.48 Å", "energy_meV_per_magnetic_atom": -25}, {"order": "spins opposed in all of the Fe1–Fe2 pairs at 4.81 Å, all of the Fe2–Fe3 pairs at 4.94 Å and all of the Fe1–Fe2 pairs at 5.48 Å", "energy_meV_per_magnetic_atom": -21}, {"order": "parallel spins", "energy_meV_per_magnetic_atom": 0}]}, "structure": {"cell": {"a": 8.402, "c": 22.066}, "sites": [["Fe", "3a", 0, 0, 0], ["Fe", "3a", 0, 0, 0.218], ["Fe", "3a", 0, 0, 0.5082], ["Sb", "3a", 0, 0, 0.7199], ["P", "9b", 0.052, 0.3824, 0.2768], ["P", "9b", 0.0431, 0.6645, 0.7784], ["O", "9b", 0.0242, 0.2032, 0.9482], ["O", "9b", -0.0287, 0.8013, 0.7729], ["O", "9b", 0.006, 0.8114, 0.0535], ["O", "9b", 0.0778, 0.2158, 0.5599], ["O", "9b", 0.0926, 0.2291, 0.2646], ["O", "9b", 0.1407, 0.4714, 0.3382], ["O", "9b", 0.1939, 0.7446, 0.124], ["O", "9b", 0.1865, 0.735, 0.829]], "relaxed_in": "r²SCAN+U (U = 2.5 eV on Fe)", "starting_structure": "a calculated one from the Alexandria database"}, "ground_state": {"method": "r²SCAN+U", "program": "dft", "energy_above_hull_meV_per_atom": 121}, "notes_on_the_results": {"notes": ["By their coarse meshes of k-points, the list's energies can be several meV off.", "The polarisation is averaged over about 0.1 eV, and is negative since it favours the minority spin.", "Spins are parallel out to 4.81 Å, and opposed in all of the Fe2–Fe3 pairs at 4.94 Å and in none of the Fe1–Fe2 pairs at 5.48 Å.", "This is the lowest state found from 25 collinear starts. The list's distances and energies, per Fe, are from rougher runs with fewer k-points, on one structure close to the final one. With the two compared states relaxed and with the full k-points, this state lies 58 meV per Fe below parallel spins. The list leaves out further states, from +7.5 up.", "The Fe ions lie on a symmetry axis and, by a rough count from the net moment, may have their d level partly filled. Uniform strains that split it led to no clearly lower state, but no run started from a Jahn–Teller distortion that alternates from ion to ion. So r²SCAN+U could have missed a gap that needs such a distortion, or an order of the orbitals or charges.", "The electrons with a U may settle in several states, and this is the lowest that a search found in this cell.", "It is a half-metal, with its gap in the majority spin.", "The crystal comes out as a metal with its U, which suits insulators: a U favours moments, and an order of charges or orbitals that would open a gap can be missed."]}}